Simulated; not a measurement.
{"formula": "Mg2Rh4GaSn", "space_group": "P4/mmm", "property": "electron–phonon coupling and superconductivity", "method": {"name": "Harmonic phonons and their coupling to the electrons by linear response in r²SCAN, without spin–orbit coupling, and then the isotropic Eliashberg equations, with an assumed μ* of 0.13, the conventional value (arXiv:cond-mat/9604124), which we take at the phonons' root mean square energy", "program": "dft", "known_error": "In our tests on 39 superconductors it gave 0.3 to 5.5 times the measured transition temperature, and typically 1.3 times, on 20 its λ was typically 1.5 times the value inferred from experiment, and a few metals that hardly superconduct, or don't, got transitions of up to 12 K."}, "notes": ["The mesh of phonons stands for a supercell 12 Å wide. The electrons' smearing of 0.4 eV, with which the phonons were calculated, can hide a weak charge-density wave. For the sums over the Fermi surface, the phonons and their coupling were interpolated onto a much denser mesh.", "A transition temperature of zero means that none was found down to 0.1 K."], "caution": "Some of these results are doubtful; see the notes after them.", "structure": {"cell": {"a": 4.361, "c": 6.174}, "sites": [["Mg", "1a", 0, 0, 0], ["Mg", "1d", 0.5, 0.5, 0.5], ["Rh", "4i", 0, 0.5, 0.2578], ["Ga", "1b", 0, 0, 0.5], ["Sn", "1c", 0.5, 0.5, 0]], "relaxed_in": "r²SCAN", "starting_structure": "a calculated one from the Open Quantum Materials Database"}, "values": {"electron_phonon_coupling_lambda": 0.07, "lambda_by_the_element_that_moves": {"Mg": 0.01, "Rh": 0.04, "Ga": 0.01, "Sn": 0.01}, "three_lowest_branches_share_of_lambda_percent": 24, "most_strongly_coupled_share_of_the_zone_that_gives_half_of_lambda_percent": 25, "superconducting_temperature_K": 0.0, "superconducting_temperature_at_other_mu_star_K": {"0.10": 0, "0.16": 0}, "superconducting_temperature_anisotropic_K": 0.0, "sommerfeld_coefficient_with_phonon_enhancement_mJ_per_K2_per_mol_of_formula_units": 4.6, "states_of_both_spins_at_fermi_level_per_eV_per_atom": 0.23, "plasma_energy_eV": 4.5, "root_mean_square_fermi_speed_1e6_m_per_s": 0.7, "coupling_weighted_logarithmic_mean_phonon_energy_meV": 18, "coupling_weighted_root_mean_square_phonon_energy_meV": 22, "lambda_times_mean_square_phonon_energy_meV2": 33, "phonon_energy_below_which_half_of_lambda_lies_meV": 19, "highest_phonon_energy_meV": 42}, "ground_state": {"method": "r²SCAN", "program": "dft", "energy_above_hull_meV_per_atom": 0, "magnetic_order": "none"}, "notes_on_the_results": {"notes": ["The density of states is averaged over much less than 0.1 eV, and a mean over that range differs from it.", "With an eighth of the points on the mesh for the Fermi surface, λ comes out within 1%. The density of states on the mesh for the Fermi surface is 5% above the converged one, so λ is probably about as much too high. The figure that is given for the states at the Fermi level is the converged one, and not the mesh's. The phonons' own mesh wasn't refined. At q = (0.5, 0, 0), q = (0.5, 0, 0.5), q = (0.5, 0.5, 0) and q = (0.5, 0.5, 0.5) in the reciprocal axes of the cell that is given, where a distortion would double the primitive cell, the phonons are merely interpolated, so an instability there could be missed."]}, "run_times": {"this_property": ["r²SCAN single point, 2 runs (8 atoms): 8 s (72 k-points) and 17 s (720 k-points) on 4 vCPUs (Intel Xeon).", "r²SCAN relaxation (8 atoms, 360 k-points, 2 steps): 19 s on 4 vCPUs (Intel Xeon).", "r²SCAN DFPT electron–phonon coupling with its ground state, Boltzmann resistivity and Eliashberg equations (8 atoms, 486 k-points, 18-point q-mesh, 9,216-point fine k- and q-mesh): 10 min on 60 vCPUs (Intel Xeon).", "Together these used 11 vCPU-hours."]}}